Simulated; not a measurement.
{"material": "amorphous Sn₅₀In₃₀Ge₂₀ oxide", "nominal_atomic_percent": {"Ge": 7.02, "In": 10.53, "O": 64.91, "Sn": 17.54}, "how_its_cells_were_made": "The learned potential PET-MAD-S 1.6 cooled 6 melts of about 98 atoms (starting temperature 3400 to 3800 K) at 76 to 84 K/ps, with its pressure corrected to DFT's, to 45% of their starting temperature, and then to 300 K in a few ps. VASP, in r²SCAN+rVV10 without spin, then relaxed each glass's atoms and volume at 0 K. Springs kept the hot anions from pairing. So fast a quench leaves more disorder than a real glass has, and the composition may really crystallise or unmix.", "cell": "Number 2 of 6. One cell's values scatter about the glass's.", "atoms_in_the_cell": {"Ge": 7, "In": 10, "O": 63, "Sn": 17}, "structure": {"method": "A learned potential's quench, last relaxed in r²SCAN+rVV10 by our DFT code.", "cubic_cell_side_angstrom": 10.721, "positions_angstrom": {"Ge": [[7.54, 9.55, 5.35], [10.09, 4.63, 9.3], [0.44, 6.54, 0.88], [8.24, 8.43, 0.39], [5.71, 7.36, 0.73], [4.65, 3.56, 0.41], [5.03, 1.3, 2.82]], "In": [[7.96, 4.49, 0.94], [2.03, 6.33, 3.45], [5.59, 5.67, 6.54], [2.16, 10.33, 3.39], [6.06, 0.3, 0.11], [3.31, 6.34, 9.19], [8.63, 7.19, 7.24], [8.88, 10.54, 8.48], [0.04, 3.84, 2.39], [0.47, 5.19, 6.33]], "O": [[2.43, 1.5, 8.35], [1.47, 5.33, 1.75], [1.54, 1.42, 4.45], [4.78, 10.48, 6.9], [10.07, 6.1, 8.3], [3.92, 5.15, 7.56], [10.09, 5.22, 0.28], [6.11, 1.54, 4.34], [4.69, 4.89, 1.54], [6.28, 3.77, 10.44], [7.3, 9.92, 7.06], [1.1, 2.41, 1.41], [9.05, 2.66, 1.47], [4.04, 2.73, 3.27], [6.34, 6.46, 3.6], [9.97, 7.77, 10.67], [8.53, 8.19, 2.44], [4.0, 2.58, 6.04], [1.63, 9.66, 9.33], [5.22, 2.31, 8.24], [7.7, 8.79, 9.36], [6.13, 9.44, 4.39], [6.34, 4.26, 5.18], [4.64, 1.85, 0.9], [7.47, 2.08, 6.86], [3.88, 8.24, 7.91], [1.19, 6.8, 5.27], [1.63, 6.93, 10.34], [0.86, 3.75, 9.19], [0.95, 4.26, 4.27], [7.36, 6.63, 0.65], [1.77, 3.5, 6.71], [9.09, 10.06, 0.72], [4.45, 7.5, 1.93], [10.29, 1.1, 9.51], [3.51, 4.07, 9.89], [9.17, 2.69, 4.51], [8.39, 0.21, 4.77], [9.0, 5.65, 5.54], [10.29, 0.83, 6.87], [7.43, 1.06, 9.47], [3.56, 5.01, 4.3], [1.01, 10.28, 1.56], [6.61, 7.32, 7.25], [7.22, 4.65, 7.6], [6.5, 8.98, 0.87], [9.9, 8.78, 7.77], [9.73, 0.71, 2.81], [6.61, 0.75, 2.06], [4.78, 10.11, 9.5], [9.1, 5.23, 2.67], [1.73, 6.87, 7.74], [8.52, 8.09, 5.22], [2.14, 9.77, 6.42], [6.84, 3.5, 2.55], [9.9, 3.65, 7.19], [2.88, 8.34, 3.94], [0.29, 9.68, 4.27], [4.47, 7.19, 5.53], [5.11, 7.12, 9.85], [4.13, 10.54, 2.93], [0.45, 7.55, 2.36], [8.69, 3.69, 9.69]], "Sn": [[0.5, 2.17, 8.0], [2.65, 7.9, 6.16], [10.17, 9.34, 2.44], [4.91, 8.08, 3.77], [3.1, 10.27, 8.15], [7.07, 2.95, 8.77], [0.57, 8.06, 8.98], [10.34, 0.8, 4.88], [10.5, 1.12, 0.81], [5.62, 1.43, 6.31], [7.97, 1.82, 3.09], [8.22, 3.78, 5.98], [5.82, 8.84, 8.29], [2.58, 3.16, 4.71], [8.35, 6.65, 3.77], [5.33, 4.5, 3.42], [3.45, 3.24, 7.98]]}}, "density": {"method": "The volume that VASP's r²SCAN+rVV10 gave after the learned potential's quench.", "known_error": "It was 4% from the measured density (root mean square) in 45 oxide glasses and dense films.", "g_per_cm3": 6.31}, "thermal_conductivity": {"method": "Calculated by the harmonic theory of Allen and Feldman, in r²SCAN+rVV10 without spin, by our plane-wave PAW DFT code. That relaxed the cell's atoms again at its volume, to 0.003 eV/Å, and found its force constants by perturbation theory, at 500 eV and Γ. They were interpolated to 4×4×4 wavevectors, with the long-ranged forces of the Born charges. A mode's diffusivity sums its couplings to the others by the heat flux, and we gave that sum's delta function a Gaussian's standard deviation of 1.1 meV, which is four spacings of the lower half of the modes. The modes have Bose–Einstein statistics, and the structure is frozen at every temperature. Anharmonicity, the long free paths of sound waves, any electrons' heat and a film's interfaces are left out.", "known_error": "It usually reads low, and it failed its check on films. For about 55 bulk oxide glasses at room temperature, it gave a median 0.8 of the measured value, and 0.65 to 1.1 for eight in ten. About a quarter of those were measured as diffusivities, which we multiplied by our own heat capacities. For 19 oxide and nitride films the median was 0.8 too, but that range was 0.5 to 1.6, and it predicted the changes between one laboratory's films no better than assuming none. In–Zn and In–Ga–Zn oxides read 0.45 to 0.75, and no oxide of Hf or Zr could be checked. Other temperatures are nearly unchecked, and the cold values can be much lower still, as Si₃N₄'s was at 100 K.", "at_300_k_w_per_m_k": 0.732, "along_x_y_and_z_at_300_k_w_per_m_k": [0.744, 0.733, 0.718], "by_temperature_w_per_m_k": {"100 K": 0.395, "150 K": 0.527, "200 K": 0.62, "250 K": 0.686, "300 K": 0.732, "400 K": 0.789, "500 K": 0.82, "600 K": 0.839}}, "dielectric_response": {"method": "Perturbation theory in r²SCAN+rVV10 by our DFT code, on a shifted 2×2×2 mesh, with the ions' part from the harmonic modes at Γ. One soft mode can dominate that part in a cell.", "known_error": "These weren't themselves checked against measurements. In 356 oxide cells both constants were a median 2% above those of a method in VASP, whose static constant erred by about 25% against measured oxides. That one was 1.6 to 1.8 times too high for five of nine films with much La or Zr, and only 0.4 to 0.6 of the four highest measured constants, those of Nb₂O₅, SrTa₂O₆, LaLuO₃ and a bismuth borate.", "electronic_dielectric_constant": 4.11, "static_dielectric_constant": 14.5, "mean_born_charges_e": {"Ge": 3.66, "In": 3.39, "O": -2.04, "Sn": 4.05}}, "run_times": ["r²SCAN+rVV10 relaxation, perturbation theory with a field and Allen–Feldman sums in our DFT code (97 atoms): 763 s on 16 vCPUs (AMD EPYC)."]}